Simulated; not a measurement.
{"formula": "Ti8Si2C3N3", "space_group": "P-3m1", "property": "optical response and colour of a metal", "method": {"name": "r²SCAN", "program": "dft", "known_error": "In our tests on 21 metals, its reflectance near 633 nm missed the measured one by 4 percentage points in the median, but by 19 to 28 in copper, TiN and AuAl₂, and in an earlier test by 38 in VN."}, "notes": ["The spectrum is that of independent particles, without local fields or spin–orbit coupling. The free electrons' damping isn't calculated, but taken as 0.1 eV. The transitions between bands are smeared by 0.1 eV, and their lifetimes, which would smooth peaks and dips, are left out.", "A reflectance is a flat surface's at normal incidence, and the colour is that of its mirror reflection in daylight. They and ε are means over polarisations. The film is free-standing and has that mean ε, and the sunlight is AM1.5G. The sphere is far smaller than the wavelength, and a value for a range is a mean over photon energy.", "The lowest plasmon is taken as the first energy at which ε₁ rises through zero with an ε₂ under 2, or under 5 if that zero is sharp. The strongest peak of energy loss can lie far higher. Over 8 eV ε₁ often grazes zero, so the plasmon can be many eV wide, and another zero could have counted. Its energy hasn't been tested against measurement."], "values": {"unscreened_plasma_energy_of_free_electrons_eV": 3.22, "least_unscreened_plasma_energy_over_polarisations_eV": 1.9, "polarisation_of_plasmon_and_onset": "across c", "lowest_plasmon_eV": 13.72, "interband_onset_eV": null, "reflectance_percent": {"450 nm": 47, "550 nm": 57, "633 nm": 62, "650 nm": 61}, "permittivity_at_633_nm": {"ε1": -4.0, "ε2": 25}, "interband_ε2": {"0.5 eV": 74, "0.75 eV": 53, "1 eV": 39, "1.25 eV": 32, "1.5 eV": 29, "2 eV": 24, "3 eV": 12, "5 eV": 9.4}, "plasmonic_quality_−ε1/ε2_at_633_nm": 0.16, "colour_CIELAB": {"L*": 80, "a*": 0, "b*": 10, "C*": 10}, "sunlight_absorbed_by_an_opaque_piece_percent": 41, "daylight_through_a_10_nm_film_percent": 23, "width_of_hyperbolic_range_eV": 0.0, "absorption_of_a_small_sphere_in_water_um2_per_um3": {"400 to 700 nm": 17, "700 to 1350 nm": 4.5}, "mean_interband_ε2_from_800_to_2500_nm": 43}, "structure": {"cell": {"a": 3.028, "c": 22.568}, "sites": [["Ti", "2c", 0, 0, 0.1624], ["Ti", "2c", 0, 0, 0.3415], ["Ti", "2d", "1/3", "2/3", 0.0542], ["Ti", "2d", "1/3", "2/3", 0.4449], ["Si", "2d", "1/3", "2/3", 0.2517], ["C", "1a", 0, 0, 0], ["C", "2d", "1/3", "2/3", 0.8873], ["N", "1b", 0, 0, 0.5], ["N", "2d", "1/3", "2/3", 0.6078]], "relaxed_in": "r²SCAN", "starting_structure": "a calculated one from the Open Quantum Materials Database"}, "ground_state": {"method": "r²SCAN", "program": "dft", "energy_above_hull_meV_per_atom": 45, "magnetic_order": "none"}, "notes_on_the_results": {"notes": ["The free electrons' plasma energy is 3.22 eV (3.7 across c and 1.9 along c). The plasmon is given for light polarised across c, where the crystal conducts best. That polarisation's ε₁ first rises through zero at 0.69 eV, but with an ε₂ of 54 that is too damped to count as a plasmon. The lowest zero that is sharp, or has little loss, is the plasmon at 13.72 eV.", "For light polarised across c, the ε₂ of the transitions between bands is already over 1 at 0.3 eV, the lowest energy that is looked at, so no onset is given. A clear window, in which it stays under 1 just above the plasmon, is looked for only where the plasmon lies under 5 eV.", "At 633 nm, depending on the polarisation, it reflects 61% across c and 64% along c, a contrast of 4 points by the unrounded values.", "The absorption of a small sphere of it in water has no strong, clear peak between 0.5 and 5 eV, but rises to 44 μm² per μm³ by 5 eV. The sphere's plasmon needs ε₁ near −3.5 and a small ε₂.", "From 2.68 eV to 3.63 eV, ε₁ is negative for one polarisation and positive for another, and that is the widest of several such stretches. But to count as hyperbolic it has to be larger in size than ε₂ in both, and no such range is 0.05 eV wide. Within that stretch it comes nearest at 2.84 eV, where ε is −1.6 + 12i across c and 1.3 + 10i along c."]}, "run_times": {"this_property": ["r²SCAN single point with independent-particle optics (16 atoms, 392 k-points, 166 bands, k·p interpolation between the k-points): 2.3 min on 4 vCPUs (AMD EPYC)."]}}